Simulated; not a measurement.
{"material": "NiCuSb2", "structure_type": "space group P-3m1", "space_group": "P-3m1 (164)", "method": "Plane-wave PAW DFT, on a perfect, fully ordered crystal. r²SCAN, PBEsol and RPBE each relaxed it at 0 K within its space group, and searched its primitive cell for a lower electronic or magnetic state. Each keeps its own lattice. The main method is r²SCAN, whose lattice and moments any further method takes, with no such search. Spin–orbit coupling is left out unless it's named. Each film or square line is a flawless single crystal at 295 K, with the bulk's bands, and with walls that are assumed to scatter every electron diffusely. Grain boundaries, liners, surface states and confinement are left out, so the narrowest widths only show that model's limit. It's solved in the relaxation-time approximation, in which each state takes the transport time of the nearest patch of the Fermi surface in the bulk's full Boltzmann solution for scattering by phonons. A mean is over 192 evenly spread orientations, as for long grains in series.", "lab_check": "This model passed its lab check on elemental metals' films. With diffuse faces the main method differed from 16 measured rises in resistivity of thin single-crystal films, of 6 elemental metals and nearly all from one laboratory, by 39% on average (12 too low), where our limit for passing is 50%, and gave about half of the one magnet's. It differed from 12 less certain values by a factor of 1.5 on average. An earlier study of this model missed a stricter limit on more films. Lines are unchecked. No compound has a firm check.", "conventional_cell_by_method": {"r²SCAN": {"a_A": 4.063, "c_A": 5.1103}, "PBEsol": {"a_A": 4.0439, "c_A": 5.0487}, "RPBE": {"a_A": 4.1433, "c_A": 5.2064}}, "primitive_cell_in_r²SCAN": {"vectors_A": [[4.063, 0.0, 0.0], [-2.0315, 3.5186, 0.0], [0.0, 0.0, 5.1103]], "fractional_sites": [["Ni", 0.0, 0.0, 0.0], ["Cu", 0.0, 0.0, 0.5], ["Sb", 0.3333, 0.6667, 0.2255], ["Sb", 0.6667, 0.3333, 0.7745]]}, "largest_difference_from_a_fuller_solution_on_the_Cartesian_axes_at_5_to_20_nm_percent": {"r²SCAN": 2.1, "PBEsol": 2.3, "RPBE": 2.3, "r²SCAN with spin–orbit coupling": 2.3}, "widths_nm": [2, 3, 4, 5, 7, 10, 15, 20, 30, 50], "mean_resistivity_uohm_cm": {"r²SCAN": {"bulk": 9.7, "film": [35.8, 28.1, 24.0, 21.4, 18.2, 15.8, 13.7, 12.7, 11.6, 10.8], "line": [70.0, 50.2, 40.2, 34.2, 27.2, 21.9, 17.7, 15.6, 13.5, 11.9]}, "PBEsol": {"bulk": 8.97, "film": [33.4, 26.2, 22.3, 19.9, 17.0, 14.6, 12.7, 11.8, 10.8, 10.0], "line": [65.5, 47.0, 37.6, 31.9, 25.4, 20.4, 16.5, 14.5, 12.5, 11.0]}, "RPBE": {"bulk": 11.6, "film": [39.1, 30.9, 26.6, 23.8, 20.5, 17.9, 15.8, 14.7, 13.6, 12.7], "line": [74.1, 53.6, 43.2, 36.9, 29.7, 24.1, 19.8, 17.7, 15.5, 13.9]}, "r²SCAN with spin–orbit coupling": {"bulk": 9.89, "film": [36.5, 28.6, 24.4, 21.8, 18.6, 16.1, 14.0, 12.9, 11.9, 11.0], "line": [71.4, 51.2, 41.0, 34.9, 27.7, 22.3, 18.0, 15.9, 13.8, 12.1]}}, "least_and_most_of_the_orientations_tried_in_r²SCAN_uohm_cm": {"film": {"5 nm": [15.8, 31.4], "10 nm": [12.1, 22.8], "20 nm": [9.98, 18.0]}, "line": {"5 nm": [25.9, 48.4], "10 nm": [17.5, 31.4], "20 nm": [12.7, 22.4]}}, "by_top_face_in_r²SCAN_uohm_cm": {"(0001), with the current along [11-20]": {"film": {"5 nm": 18.3, "10 nm": 13.2, "20 nm": 10.5}, "line": {"5 nm": 28.0, "10 nm": 17.9, "20 nm": 12.8}}, "(0001), with the current at right angles to [11-20]": {"film": {"5 nm": 18.3, "10 nm": 13.2, "20 nm": 10.5}, "line": {"5 nm": 29.1, "10 nm": 18.5, "20 nm": 13.1}}, "(10-10), with the current along [-12-10]": {"film": {"5 nm": 16.9, "10 nm": 12.7, "20 nm": 10.4}, "line": {"5 nm": 28.0, "10 nm": 17.9, "20 nm": 12.8}}, "(10-10), with the current at right angles to [-12-10]": {"film": {"5 nm": 29.6, "10 nm": 22.1, "20 nm": 17.8}, "line": {"5 nm": 48.4, "10 nm": 31.4, "20 nm": 22.4}}, "(11-20), with the current along [0001]": {"film": {"5 nm": 31.4, "10 nm": 22.8, "20 nm": 18.0}, "line": {"5 nm": 48.4, "10 nm": 31.4, "20 nm": 22.4}}, "(11-20), with the current at right angles to [0001]": {"film": {"5 nm": 19.6, "10 nm": 13.9, "20 nm": 10.8}, "line": {"5 nm": 29.1, "10 nm": 18.5, "20 nm": 13.1}}, "(10-11), with the current along [-12-10]": {"film": {"5 nm": 16.0, "10 nm": 12.1, "20 nm": 9.98}, "line": {"5 nm": 28.0, "10 nm": 17.9, "20 nm": 12.8}}, "(10-11), with the current at right angles to [-12-10]": {"film": {"5 nm": 24.7, "10 nm": 18.0, "20 nm": 14.6}, "line": {"5 nm": 44.2, "10 nm": 27.7, "20 nm": 19.3}}}, "mean_resistivity_of_a_10_nm_line": {"range_across_methods_as_percent_of_their_mean": 17.0, "over_copper's_in_the_same_functional": {"r²SCAN": 2.69, "PBEsol": 2.54, "RPBE": 2.78, "r²SCAN with spin–orbit coupling": 2.75}}, "mean_resistivity_of_a_5_nm_line": {"range_across_methods_as_percent_of_their_mean": 15.0, "over_copper's_in_the_same_functional": {"r²SCAN": 2.36, "PBEsol": 2.22, "RPBE": 2.39, "r²SCAN with spin–orbit coupling": 2.4}}, "run_times": ["r²SCAN relaxation of the crystal, with a search for lower electronic states, in the DFT code (4 atoms): 80 s on 32 vCPUs (AMD EPYC 9755).", "PBEsol relaxation of the crystal, with a search for lower electronic states, in the DFT code (4 atoms): 56 s on 32 vCPUs (AMD EPYC 9755).", "RPBE relaxation of the crystal, with a search for lower electronic states, in the DFT code (4 atoms): 57 s on 32 vCPUs (Intel Xeon).", "r²SCAN phonons and phonon-limited resistivity, in the DFT code (4 atoms): 91 s on one H100.", "PBEsol phonons and phonon-limited resistivity, in the DFT code (4 atoms): 78 s on one H100.", "RPBE phonons and phonon-limited resistivity, in the DFT code (4 atoms): 74 s on one H100.", "r²SCAN with spin–orbit coupling phonons and phonon-limited resistivity, in the DFT code (4 atoms): 215 s on one H100."]}